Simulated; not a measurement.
{"formula": "CuB2S4O16", "space_group": "P-1", "property": "electronic permittivity and Born charges", "method": {"name": "HSE06 perturbation theory, with the ions held, on the structure from r²SCAN, in its magnetic order", "program": "dft", "known_error": "In our tests of HSE06 on 15 magnetic insulators, beside four in which it gave no value or didn't finish, the electronic permittivity was typically 6% from the measured one, and no crystal's mean error was much over 10%, except in two compounds of Eu, whose values were 20 and 51% too high."}, "notes": ["The indices and the reflectance, at normal incidence, hold well below the gap and above the vibrations, and the polarisability is by Clausius and Mossotti's relation. A single permittivity is a mean over directions, and the single index and the reflectance follow from the mean electronic permittivity. The principal indices are listed lowest first, and the birefringence is their spread.", "Tensors have x along a and y in the plane of a and b, and a Born tensor is that of the atom at its site's listed position, with a row for each direction of the field. An element's sites are numbered in the structure's order.", "The structure's stability wasn't tested in HSE06.", "The remaining notes are on the crystal's structure and ground state.", "r²SCAN can choose the wrong magnetic order, or give one to a crystal that really has none."], "caution": "The crystal's structure or ground state is in some doubt; see the notes after the results.", "values": {"electronic_permittivity": 2.45, "refractive_index": 1.57, "principal_refractive_indices": [1.526, 1.572, 1.596], "birefringence": 0.07, "reflectance_below_the_gap": 0.049, "electronic_polarisability_Å3_per_formula_unit": 21.3, "electronic_permittivity_tensor": [[2.36, 0.01, 0.07], [0.01, 2.5, -0.05], [0.07, -0.05, 2.48]], "born_charges_e": [{"site": "Cu", "mean": 2.4, "tensor": [[2.29, 0.19, 0.29], [-0.13, 2.16, -0.2], [0.42, -0.41, 2.74]]}, {"site": "B", "mean": 2.7, "tensor": [[2.15, 0.01, 0.36], [0.2, 3.22, -0.51], [-0.16, 0.43, 2.74]]}, {"site": "S1", "mean": 3.67, "tensor": [[3.08, 0, 0.5], [-0.05, 4.04, -0.37], [0.1, -0.51, 3.89]]}, {"site": "S2", "mean": 3.75, "tensor": [[3.73, -0.26, -0.41], [0.35, 3.8, 0.36], [0.25, -0.08, 3.73]]}, {"site": "O1", "mean": -1.38, "tensor": [[-1.72, 0.1, -0.61], [-0.1, -0.89, -0.17], [-0.9, 0.05, -1.53]]}, {"site": "O2", "mean": -1.4, "tensor": [[-0.82, -0.17, 0.01], [-0.37, -1.7, 0.83], [0.34, 0.9, -1.68]]}, {"site": "O3", "mean": -1.61, "tensor": [[-1.26, 0.64, -0.56], [0.87, -2.02, 0.94], [-0.52, 0.72, -1.54]]}, {"site": "O4", "mean": -1.52, "tensor": [[-1.31, -0.36, 0.54], [-0.59, -1.63, 0.81], [0.63, 0.62, -1.62]]}, {"site": "O5", "mean": -1.55, "tensor": [[-1.04, -0.32, -0.43], [-0.35, -1.64, -0.77], [-0.36, -0.83, -1.96]]}, {"site": "O6", "mean": -1.6, "tensor": [[-0.99, 0.18, 0.02], [0.15, -2.45, -0.87], [0.04, -0.93, -1.36]]}, {"site": "O7", "mean": -1.02, "tensor": [[-1.25, -0.25, -0.16], [-0.24, -0.96, 0.02], [-0.18, 0, -0.85]]}, {"site": "O8", "mean": -1.25, "tensor": [[-1.71, 0.33, 0.6], [0.21, -0.84, -0.17], [0.56, -0.17, -1.19]]}]}, "structure": {"cell": {"a": 5.305, "b": 7.218, "c": 7.93, "alpha": 73.13, "beta": 70.89, "gamma": 85.53}, "sites": [["Cu", "1a", 0, 0, 0], ["B", "2i", 0.0976, 0.2751, 0.4642], ["S", "2i", 0.092, 0.42, 0.7502], ["S", "2i", 0.2818, 0.9918, 0.2947], ["O", "2i", 0.091, 0.072, 0.1966], ["O", "2i", 0.0826, 0.7351, 0.1049], ["O", "2i", 0.1062, 0.4221, 0.2917], ["O", "2i", 0.1802, 0.7944, 0.4338], ["O", "2i", 0.2139, 0.3558, 0.5725], ["O", "2i", 0.2817, 0.1201, 0.4176], ["O", "2i", 0.3003, 0.4877, 0.7926], ["O", "2i", 0.4516, 0.0328, 0.8121]], "relaxed_in": "r²SCAN", "starting_structure": "a measured one from the Crystallography Open Database"}, "ground_state": {"method": "r²SCAN", "program": "dft", "energy_above_hull_meV_per_atom": 0, "magnetic_order": "ferromagnetic", "kind_of_order_is_decided_in_this_method": false}, "notes_on_the_results": {"notes": ["The remaining notes are on the crystal's structure and ground state.", "The magnetic order is undecided, since the lowest states are too close to rank with confidence.", "Without a U, the gap in r²SCAN of a compound with moments on an open d shell can be several times too narrow."]}, "run_times": {"this_property": ["HSE06 single point (23 atoms, 16 k-points, spin-polarised): 39 s on 16 vCPUs (AMD EPYC).", "HSE06 DFPT permittivity and Born charges with their ground state (23 atoms, 16 k-points, spin-polarised): 10 min on 32 vCPUs (AMD EPYC).", "Together these used 5.5 vCPU-hours."]}}